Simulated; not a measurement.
{"formula": "Rb3NaCa2F9", "space_group": "P-3m1", "property": "plasma frequency and Fermi velocity", "method": {"name": "r²SCAN", "program": "The DFT code and BoltzTraP2 26.3.1", "known_error": "In our tests on 28 metals, its plasma frequencies missed the measured ones by 13% in the median and were mostly too high, most of all in the magnets Fe and FeSn, at 1.7 and 2.6 times the measured."}, "notes": ["BoltzTraP2 interpolated the bands from 606 irreducible k-points. The sums over the Fermi surface are at 300 K, without spin–orbit coupling. The plasma frequency is Drude's, unscreened. All electrons are taken to have one mean free path λ, which isn't calculated. Correlations that make electrons heavier are left out.", "These are the figures of the magnetic order that is given, and can change much with that order.", "The remaining notes are on the crystal's structure and ground state.", "r²SCAN can give a metal moments that are too large, or that the real one lacks, and can choose the wrong order."], "caution": "The crystal's structure or ground state is in some doubt; see the notes after the results.", "values": {"plasma_frequency_eV": 0.78, "rms_fermi_velocity_1e5_m_per_s": 0.66, "resistivity_times_mean_free_path_1e-16_ohm_m2": 56.9, "lowest_plasma_frequency_eV": 0.49, "highest_plasma_frequency_eV": 0.89, "resistivity_times_mean_free_path_along_best_axis_1e-16_ohm_m2": 44.9, "resistivity_times_mean_free_path_along_worst_axis_1e-16_ohm_m2": 123, "spin_polarisation_of_current_percent": -100}, "structure": {"cell": {"a": 6.251, "c": 7.758}, "sites": [["Rb", "1a", 0, 0, 0], ["Rb", "2d", "1/3", "2/3", 0.3471], ["Na", "1b", 0, 0, 0.5], ["Ca", "2d", "1/3", "2/3", 0.8359], ["F", "3e", 0.5, 0, 0], ["F", "6i", 0.1681, 0.8319, 0.6666]], "relaxed_in": "r²SCAN", "starting_structure": "a calculated one from the Alexandria database"}, "ground_state": {"method": "r²SCAN", "program": "dft", "energy_above_hull_meV_per_atom": 59, "magnetic_order": "ferromagnetic", "kind_of_order_is_decided_in_this_method": false}, "notes_on_the_results": {"notes": ["The plasma frequency is 0.89 eV in the ab plane and 0.49 along c, with a root mean square of 0.78.", "The resistivity times λ is 44.9 × 10⁻¹⁶ Ω m² in the ab plane and 123 along c, with a harmonic mean of 56.9.", "The mean plasma frequency is 0.00 eV for the majority spin and 0.78 eV for the minority spin, which add in squares. In these sums the two spins have 0.00 and 0.94 states per eV and atom. With one relaxation time, the current's spin polarisation is 100%, in favour of the minority spin.", "The remaining notes are on the crystal's structure and ground state.", "The magnetic order is undecided, since the lowest states are too close to rank with confidence.", "The ground state's Fermi level lies less than 0.1 eV below a gap of about 7.5 eV, with 1 hole between them for every 15 atoms. The crystal's carriers and moments are those of holes in its anions' p bands. A functional without exact exchange spreads such holes too far, and so can a hybrid on the same symmetric structure. A real crystal would probably trap them, on single anions or in bonds between two, and not be a magnetic metal."]}, "run_times": {"this_property": ["r²SCAN single point with band energies, 7 runs (15 atoms, 486 k-points, spin-polarised): from 24 s (bands at 38 k-points) to 58 s (bands at 320 k-points) on 16 vCPUs (Intel Xeon), summing to 5.4 min.", "BoltzTraP2, band interpolation and Boltzmann transport, 4 runs (15 atoms, 21 bands): from 5 s (38 irreducible k-points) to 8 s (606 irreducible k-points) on 4 vCPUs (AMD EPYC), summing to 25 s.", "Together these used 88 vCPU-minutes."]}}